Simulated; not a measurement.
{"formula": "YV2Fe10", "space_group": "Immm", "property": "plasma frequency and Fermi velocity", "method": {"name": "r²SCAN", "program": "The DFT code and BoltzTraP2 26.3.1", "known_error": "In our tests on 28 metals, its plasma frequencies missed the measured ones by 13% in the median and were mostly too high, most of all in the magnets Fe and FeSn, at 1.7 and 2.6 times the measured."}, "notes": ["BoltzTraP2 interpolated the bands from 4508 irreducible k-points. The sums over the Fermi surface are at 300 K, without spin–orbit coupling. The plasma frequency is Drude's, unscreened. All electrons are taken to have one mean free path λ, which isn't calculated. Correlations that make electrons heavier are left out.", "These are the figures of the magnetic order that is given, and can change much with that order.", "The remaining notes are on the crystal's structure and ground state.", "r²SCAN puts the magnetic metals Cr, Fe and Co too low in energy beside many of their compounds, so one that has been made can seem unstable, most of all where that element is among its competing phases.", "r²SCAN can give a metal moments that are too large, or that the real one lacks, and can choose the wrong order."], "structure": {"cell": {"a": 4.798, "b": 8.362, "c": 8.707}, "sites": [["Y", "2a", 0, 0, 0], ["V", "4i", 0, 0, 0.3568], ["Fe", "4g", 0, 0.3578, 0], ["Fe", "4h", 0, 0.29, 0.5], ["Fe", "4j", 0.5, 0, 0.2291], ["Fe", "8k", 0.25, 0.25, 0.25]], "relaxed_in": "r²SCAN", "starting_structure": "a calculated one from the Materials Project"}, "values": {"plasma_frequency_eV": 3.01, "rms_fermi_velocity_1e5_m_per_s": 3.06, "resistivity_times_mean_free_path_1e-16_ohm_m2": 19.8, "lowest_plasma_frequency_eV": 2.64, "highest_plasma_frequency_eV": 3.35, "resistivity_times_mean_free_path_along_best_axis_1e-16_ohm_m2": 16.5, "resistivity_times_mean_free_path_along_worst_axis_1e-16_ohm_m2": 25.6, "spin_polarisation_of_current_percent": 52}, "ground_state": {"method": "r²SCAN", "program": "dft", "energy_above_hull_meV_per_atom": 63, "magnetic_order": "ferrimagnetic"}, "notes_on_the_results": {"notes": ["The plasma frequency is 3.35 eV along c, 3.01 along a and 2.64 along b, with a root mean square of 3.01.", "The resistivity times λ is 16.5 × 10⁻¹⁶ Ω m² along c, 19.3 along a and 25.6 along b, with a harmonic mean of 19.8.", "The mean plasma frequency is 2.63 eV for the majority spin and 1.47 eV for the minority spin, which add in squares. In these sums the two spins have 0.19 and 0.30 states per eV and atom, with root-mean-square velocities of 4.29 and 1.91 × 10⁵ m/s. With one relaxation time, the current's spin polarisation is 52%, in favour of the majority spin."]}, "run_times": {"this_property": ["r²SCAN single point with band energies, 25 runs (13 atoms, 540 k-points, spin-polarised): from 28 s (bands at 89 k-points) to 74 s (bands at 320 k-points) on 16 vCPUs (AMD EPYC), summing to 22 min.", "BoltzTraP2, band interpolation and Boltzmann transport, 4 runs (13 atoms, 14 bands): from 5 s (89 irreducible k-points) to 15 s (1,408 irreducible k-points) on 4 vCPUs (Intel Xeon), summing to 33 s.", "BoltzTraP2, band interpolation and Boltzmann transport (13 atoms, 14 bands, 4,508 irreducible k-points): 65 s on 32 vCPUs (AMD EPYC).", "Together these used 6.4 vCPU-hours."]}}